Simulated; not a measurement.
{"formula": "Na2Al2SeS3", "space_group": "C2", "property": "effective masses", "method": {"name": "r²SCAN without spin–orbit coupling or phonons, as the bare bands' conductivity masses, averaged over each edge's carriers at 300 K", "program": "The DFT code and BoltzTraP2 26.3.1", "known_error": "In our tests against HSE06 with spin–orbit coupling, r²SCAN's mean masses were 8% off for the electrons of 12 semiconductors and 13% off for the holes of nine, which were mostly too light."}, "notes": ["A carrier's mass is the harmonic mean over directions.", "The distance to the next band is the least at one k-point, among the states within 0.1 eV of the edge.", "Coordinates of k are in the reciprocal axes of the conventional cell.", "The remaining notes are on the crystal's structure and ground state.", "The gap in r²SCAN is typically 20 to 30% too narrow, by our tests."], "values": {"electron_mass_mₑ": 0.3, "electron_masses_by_direction_mₑ": {"at 11° from [10−1]": 0.32, "across that direction": 0.29}, "electron_density_of_states_mass_mₑ": 0.29, "effective_density_of_conduction_states_at_300_K_per_cm3": 4e+18, "conduction_bottom_at": "Γ", "distance_to_the_next_conduction_band_eV": 0.32, "hole_mass_mₑ": 2.1, "hole_masses_by_direction_mₑ": {"at 16° from the normal to the ab plane": 1.5, "at 16° from a": 2.3, "along b": 3.0}, "hole_density_of_states_mass_mₑ": 2.7, "effective_density_of_valence_states_at_300_K_per_cm3": 1.1e+20, "valence_top_at": "zone-boundary point k = (1, 0, −0.5)", "distance_to_the_next_valence_band_eV": 0.14}, "structure": {"cell": {"a": 11.115, "b": 6.315, "c": 6.401, "beta": 123.63}, "sites": [["Na", "4c", 0.1364, 0, 0.8782], ["Al", "4c", 0.1281, 0.4823, 0.3838], ["Se", "2a", 0, 0.6776, 0], ["S", "2b", 0, 0.3, 0.5], ["S", "4c", 0.2498, 0.7333, 0.6801]], "relaxed_in": "r²SCAN", "starting_structure": "a calculated one from the Open Quantum Materials Database"}, "ground_state": {"method": "r²SCAN", "program": "dft", "energy_above_hull_meV_per_atom": 3, "magnetic_order": "none"}, "run_times": {"this_property": ["r²SCAN single point with band energies (8 atoms, 48 k-points, bands at 88 k-points): 24 s on 4 vCPUs (Intel Xeon).", "r²SCAN single point with band energies, 4 runs (8 atoms, 48 k-points): from 6 s (bands at 320 k-points) to 15 s (bands at 295 k-points) on 16 vCPUs, summing to 42 s.", "BoltzTraP2, band interpolation and Boltzmann transport (8 atoms, 5 bands, 605 irreducible k-points): 6 s on 4 vCPUs (AMD EPYC).", "Together these used 13 vCPU-minutes."]}}